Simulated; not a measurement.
{"formula": "CuPSe", "space_group": "Pnma", "property": "lattice thermal conductivity", "of": {"temperature_K": 600}, "method": {"name": "the phonons' Boltzmann equation with three-phonon, four-phonon and isotope scattering but none by electrons, and wave-like tunnelling between branches, on forces from r²SCAN", "program": "The DFT code, phono3py 4.13 and FourPhonon 1.3, with our own scripts for the force constants", "known_error": "In our tests near 300 K, some in PBEsol, crystals that were too anharmonic for this method or had imaginary modes came out at 0.3 to 4 times the measured value."}, "notes": ["The crystal is taken as perfectly ordered, and any mixing of its elements on one kind of site, as in a solid solution, would usually lower the conductivity, and greatly if their masses differ widely.", "In r²SCAN the crystal has no gap, or one of under 0.1 eV. Heat that electrons carry, which is most of a good metal's, is left out, and so is their scattering of phonons. In our test, InAs, InSb and black phosphorus, whose calculated gaps are under 0.1 eV, came within 13% of their measured conductivities. Cu, TiC and θ-TaN came within 15% of the lattice's part in published calculations that have that scattering, but W was 4 times as high. Al was about 2 to 3.5 times as high as published even without it. TiN, HfN, TaC and NbC, which were checked for their high values, were 4 to 9 times as high as published lattice parts.", "The supercells' electrons are smeared by 0.2 eV, which weakens any anomaly that comes from the Fermi surface.", "Wavevectors q are in the reciprocal axes of the conventional cell.", "The remaining notes are on the crystal's structure and ground state.", "r²SCAN puts Cu's and Ag's filled d levels too high, so such a compound's gap is typically 0.6 to 1.1 eV too narrow, and can close."], "caution": "Some of these results are doubtful; see the notes after them.", "structure": {"cell": {"a": 11.521, "b": 3.723, "c": 5.409}, "sites": [["Cu", "4c", 0.1551, 0.25, 0.1083], ["P", "4c", 0.0109, 0.25, 0.3727], ["Se", "4c", 0.336, 0.25, 0.3279]], "relaxed_in": "r²SCAN", "starting_structure": "a guess, made by putting other elements into another crystal's structure, and relaxing or resizing it with learned potentials"}, "values": {"conductivity_W_per_m_K": null}, "ground_state": {"method": "r²SCAN", "program": "dft", "energy_above_hull_meV_per_atom": 6, "magnetic_order": "none"}, "notes_on_the_results": {"notes": ["The conductivity isn't settled, since in displacements as large as thermal motion's at 600 K the cubic forces are 30.3% of the harmonic ones, and we trust force constants of the lattice at rest only up to 30%. Its phonons' widths are on average 4.0% of their frequencies. The fitted force constants give no imaginary phonon.", "The solution itself came to 3.17 W/(m K), as a mean over directions. That and the figures below may be far off, and count as no values. In our tests, crystals that were too anharmonic mostly came out at 0.4 to 0.9 times their measured conductivities, but CuI at 4 times. The force constants were fitted to the forces in 118 randomly displaced supercells, without the long-range forces of Born charges, which need a gap.", "By direction, the solution came to 3.17 W/(m K) along a, 3.26 along b and 3.07 along c.", "The heat capacity is 2.09 MJ/(m³ K). In displacements as large as classical thermal motion's, the cubic forces are 30% of the harmonic ones. The strongest bonds set that figure, which says little of a loosely held atom. Over all the modes, most of which carry little heat, the phonons' widths are on average 4.0% of their frequencies. Four-phonon collisions make 15% of the scattering of those that carry the heat.", "Half of the heat is carried by phonons below 47 cm⁻¹, and nine tenths below 120, in a spectrum that reaches 432. Half is carried by free paths of over 25 nm, in modes that hold 0.88% of the heat capacity. Half is carried by phonons that are faster than 2.3 km/s, and half by those that live longer than 8.4 ps. These medians follow whichever modes still carry the heat, so more scattering can raise them.", "By frequency, in steps of 20 cm⁻¹ from zero, the shares of the heat are 11, 32, 19, 14, 9, 5, 3, 2 and 1%, with 5% above 180. By branch, counted from the lowest at each wavevector, the first 6 carry 22, 25, 14, 7, 4 and 4%, and the other 30 together 24%.", "These are the 8 modes with the largest shares of the heat on this mesh of 675 wavevectors, each with its number of equivalent wavevectors, its frequency, speed and lifetime, and their joint share: branch 2 at q = (1/5, 0, 0), ×2, 17 cm⁻¹, 3.0 km/s, 120 ps, 3.2%; branch 2 at q = (0, 0, 1/9), ×2, 20 cm⁻¹, 2.9 km/s, 91 ps, 2.9%; branch 2 at q = (0, 1/15, 1/9), ×4, 23 cm⁻¹, 2.6 km/s, 72 ps, 2.8%; branch 2 at q = (1/5, 0, 1/9), ×4, 24 cm⁻¹, 2.6 km/s, 64 ps, 2.5%; branch 3 at q = (0, 0, 1/9), ×2, 32 cm⁻¹, 4.6 km/s, 30 ps, 2.5%; branch 3 at q = (1/5, 1/15, 0), ×4, 39 cm⁻¹, 4.8 km/s, 19 ps, 2.4%; branch 1 at q = (0, 1/15, 0), ×2, 12 cm⁻¹, 2.1 km/s, 180 ps, 2.4%; branch 3 at q = (1/5, 0, 0), ×2, 32 cm⁻¹, 5.4 km/s, 24 ps, 2.1%. The modes nearest Γ also stand for the longer waves that the mesh misses, so their shares, and those of the lowest frequencies, depend on the mesh. The four-phonon rates are sampled at random, so the lifetime and share of a mode that is scattered mostly that way can be far off.", "It would be 19% higher without four-phonon scattering, 1% higher with one isotope of each element, and 1% lower by relaxation times, which treat every collision as resisting the flow. Tunnelling between modes gives 5% of it, or 0.16 W/(m K), which is left out of the shares of the heat above. Our own correction for the longest sound waves, which phono3py's mesh samples poorly, gives 13% of the conductivity. In grains of 100 nm, whose walls scatter every phonon, it is 2.24 W/(m K), or 71% as much. Of the heat in those grains, tunnelling aside, half is carried below 61 cm⁻¹ and nine tenths below 145, and the lowest three branches carry 48%. With the bulk crystal's tunnelling, the conductivity within such a grain is 2.09 W/(m K) along a, 2.57 along b and 2.05 along c. Tunnelling isn't calculated again for the mean values without four-phonon scattering, with one isotope of each element and in grains, but is held at 0.16 W/(m K).", "By the fitted force constants, the lowest optical mode at Γ is 46 cm⁻¹, moving the atoms mostly along b, with 43% of its kinetic energy on Se, 42% on Cu and 14% on P; and the lowest mode of the waves that double the cell, at q = (1/2, 0, 0), is 28 cm⁻¹, moving the atoms mostly along b, with 45% of its kinetic energy on Se, 38% on Cu and 17% on P. Under 40 cm⁻¹ the fit can be off by tens of cm⁻¹, and can hide a weak instability.", "A separate calculation of its harmonic spectrum, by frozen waves, found no imaginary mode at its own wavevectors."]}, "run_times": {"this_property": ["Drawing of randomly displaced supercells: 1 s on 4 vCPUs (AMD EPYC).", "r²SCAN single point, 122 runs: from 18 s (36 atoms, 24 k-points) to 89 s (48 atoms, 36 k-points) on 16 vCPUs (AMD EPYC), summing to 87 min.", "phono3py and FourPhonon, phonon Boltzmann transport with three-phonon scattering and randomly sampled four-phonon processes, after a fit of force constants to given forces (12 atoms, 675 three-phonon q-points): 2.9 min on 16 vCPUs (Intel Xeon).", "Together these used 24 vCPU-hours."]}}